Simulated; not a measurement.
{"formula": "FeRh4Zn2Si", "space_group": "P4/mmm", "property": "magnetic ground state among collinear orders", "method": {"name": "r²SCAN", "program": "dft", "known_error": "On metals of V to Ni other than oxides and halides in our tests, it told rightly whether a magnet has a net moment or is an antiferromagnet in 82 of 96, made strong magnets' net moments 14% too large on average, and gave moments to 13 of 22 that have no magnetic order. Its competing phases and elements may have used any of our builds. Put on one zero, their energies agreed within 0.13 meV per atom in nine of ten, but about one magnetic run in fifty ended in another state."}, "notes": ["The moments are spins alone, and a site's is that within a sphere whose radius is about 0.4 of its atom's shortest bond.", "Moments that are too large can reverse the polarisation's sign, as they do in iron.", "r²SCAN puts the magnetic metals Cr, Fe and Co too low in energy beside many of their compounds, so one that has been made can seem unstable, most of all where that element is among its competing phases.", "In our tests r²SCAN made most magnetic metals' net moments too large, a few by over half. A weak moment can be several times too large, and even a large one may not be real."], "caution": "Some of these results are doubtful; see the notes after them.", "structure": {"cell": {"a": 4.179, "c": 5.96}, "sites": [["Fe", "1a", 0, 0, 0], ["Rh", "4i", 0, 0.5, 0.2592], ["Zn", "1b", 0, 0, 0.5], ["Zn", "1c", 0.5, 0.5, 0], ["Si", "1d", 0.5, 0.5, 0.5]], "relaxed_in": "r²SCAN", "starting_structure": "a calculated one from the Open Quantum Materials Database"}, "values": {"magnetic_order": "ferromagnetic", "kind_of_order_is_decided_in_this_method": true, "net_moment_μB_per_formula_unit": 4.56, "magnetisation_T": 0.51, "site_moments_μB": {"Fe": 3.46, "Rh": 0.33, "Si": -0.03}, "spin_polarisation_at_fermi_level_percent": -7, "list_of_orders": [{"order": "parallel spins", "energy_meV_per_magnetic_atom": 0}, {"order": "spins opposed in none of the Fe–Fe pairs at 4.18 Å and half at 5.96 Å", "energy_meV_per_magnetic_atom": 34}, {"order": "spins opposed in none of the Fe–Fe pairs at 4.18 Å and all at 5.96 Å", "energy_meV_per_magnetic_atom": 59}, {"order": "spins opposed in all of the Fe–Fe pairs at 4.18 Å and none at 5.96 Å", "energy_meV_per_magnetic_atom": 128}]}, "ground_state": {"method": "r²SCAN", "program": "dft", "energy_above_hull_meV_per_atom": 2}, "notes_on_the_results": {"notes": ["By their coarse meshes of k-points, the list's energies can be several meV off.", "The polarisation is averaged over about 0.1 eV, and is negative since it favours the minority spin.", "This is the lowest state found from nine collinear starts. The list's distances and energies, per Fe, are from rougher runs with fewer k-points, on the structure relaxed from parallel spins. With the full k-points, and relaxed only where that promised a gain, the best other state of short period (spins opposed in none of the pairs at 4.18 Å and all at 5.96 Å) lies 61 meV per Fe higher. An order that turns over less often, as with two layers up and two down, or unevenly, as with one spin in four, lies closer to parallel spins, at +34 meV per Fe in the rougher runs, but isn't counted as the best other state. The list leaves out further states, from +131 up."]}}